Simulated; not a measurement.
{"formula": "Na4Sn3F10", "space_group": "C2/c", "property": "electric field gradients and quadrupole couplings", "method": {"name": "r²SCAN", "program": "dft", "known_error": "In our tests on 74 crystals, 83 quadrupole couplings of various elements lay typically 10% from the measured ones, and within 25% four times in five, though small ones can be far off."}, "notes": ["The gradients are for atoms at rest. Vzz is the tensor's principal value of largest size. A coupling is the size of eQVzz/h, for the isotope's tabulated quadrupole moment Q (Stone, IAEA, INDC(NDS)-0833, 2021). A site's number counts its element's sites in the structure's order.", "Spin–orbit coupling is left out, which can move the gradients at and beside Sn. In our tests it moved some heavy elements' by next to nothing, and Bi's in Bi₂Se₃ by over half.", "The remaining notes are on the crystal's structure and ground state.", "The gap of a halide in r²SCAN is typically 25 to 35% too narrow, by our tests."], "caution": "Some of these results are doubtful; see the notes after them.", "structure": {"cell": {"a": 12.001, "b": 18.049, "c": 5.403, "beta": 91.77}, "sites": [["Na", "4e", 0, 0.0471, 0.25], ["Na", "4e", 0, 0.8442, 0.25], ["Na", "8f", 0.1713, 0.2291, 0.2498], ["Sn", "4e", 0, 0.657, 0.25], ["Sn", "8f", 0.2488, 0.0809, 0.8347], ["F", "8f", 0.036, 0.2587, 0.515], ["F", "8f", 0.1045, 0.0491, 0.614], ["F", "8f", 0.122, 0.122, 0.0499], ["F", "8f", 0.1693, 0.3195, 0.9349], ["F", "8f", 0.2328, 0.1703, 0.6075]], "relaxed_in": "r²SCAN", "starting_structure": "a measured one from the Crystallography Open Database"}, "values": {"sites": {"Na1": {"Vzz_1e21_V_per_m2": -0.36, "asymmetry": 0.23, "Vzz_axis": "at 50° to its shortest bond (to F)", "isotope": "23Na", "quadrupole_coupling_size_MHz": 0.896, "highest_NQR_line_MHz": 0.452}, "Na2": {"Vzz_1e21_V_per_m2": 1.22, "asymmetry": 0.05, "Vzz_axis": "at 81° to its shortest bond (to F)", "isotope": "23Na", "quadrupole_coupling_size_MHz": 3.06, "highest_NQR_line_MHz": 1.53}, "Na3": {"Vzz_1e21_V_per_m2": 0.57, "asymmetry": 0.87, "Vzz_axis": "at 69° to its shortest bond (to F)", "isotope": "23Na", "quadrupole_coupling_size_MHz": 1.44, "highest_NQR_line_MHz": 0.803}, "Sn1": {"Vzz_1e21_V_per_m2": -27.7, "asymmetry": 0.16}, "Sn2": {"Vzz_1e21_V_per_m2": -26.2, "asymmetry": 0.06}, "F1": {"Vzz_1e21_V_per_m2": 8.46, "asymmetry": 0.25}, "F2": {"Vzz_1e21_V_per_m2": 6.14, "asymmetry": 0.16}, "F3": {"Vzz_1e21_V_per_m2": 7.79, "asymmetry": 0.18}, "F4": {"Vzz_1e21_V_per_m2": 4.12, "asymmetry": 0.76}, "F5": {"Vzz_1e21_V_per_m2": 8.31, "asymmetry": 0.15}}}, "ground_state": {"method": "r²SCAN", "program": "dft", "energy_above_hull_meV_per_atom": 0, "magnetic_order": "none"}, "notes_on_the_results": {"notes": ["Where the asymmetry is near 1, Vzz's sign and axis say little.", "The remaining notes are on the crystal's structure and ground state.", "Its volume ends 5% smaller than in the measured structure from which it began, which is beyond the usual error."]}, "run_times": {"this_property": ["r²SCAN single point with electric field gradients (34 atoms, 72 k-points): 21 s on 16 vCPUs (AMD EPYC)."]}}